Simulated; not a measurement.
{"formula": "Fr2TlFeO4", "space_group": "I-4", "property": "magnetocrystalline anisotropy and orbital moments", "method": {"name": "r²SCAN with spin–orbit coupling, in the projected form, by second variation", "program": "dft", "known_error": "On insulators with first-row d³ or high-spin d⁵ ions in our tests, it missed the measured anisotropy by up to 0.35 meV per magnetic atom. On eight of those in the DFT code, second variation missed by up to 0.13 meV, which was half of that crystal's measured value, and gave the wrong sign for one with a tiny anisotropy. r²SCAN has no unique form for spins that can tilt. On 60 random magnets with small cells, in the DFT code but with older PAW data and coarser k-meshes, the spin–orbit part in its multicollinear form, which we trust less, differed from the projected form's by a median of 21%, and had the other sign for 6. In the projected form, second variation came within 10% of self-consistent runs for 56 of the 58 of those that had both."}, "notes": ["In the calculated order, spins are opposed in all of the Fe–Fe pairs at 6.15 Å and in none at 6.36 Å. The real crystal's pattern can be another.", "With so heavy an element, second variation can be a third off a self-consistent result.", "The anisotropy is for 0 K, and includes the dipolar energy. We haven't tested the orbital moments against measurements.", "The remaining notes are on the crystal's structure and ground state.", "Nearly all the compounds of Fr from which the hull is built are copies of like elements' compounds, so a missing competing phase is likelier than usual.", "In our tests on oxides, the gap in r²SCAN with a U missed measured ones by 0.5 eV on average, and was about as often too wide as too narrow.", "r²SCAN+U can choose the wrong magnetic order, or give one to a crystal that really has none."], "caution": "Some of these results are doubtful; see the notes after them.", "structure": {"cell": {"a": 6.358, "c": 8.384}, "sites": [["Fr", "2a", 0, 0, 0], ["Fr", "2c", 0, 0.5, 0.25], ["Tl", "2b", 0, 0, 0.5], ["Fe", "2d", 0, 0.5, 0.75], ["O", "8g", 0.1063, 0.2729, 0.6305]], "relaxed_in": "r²SCAN+U (U = 2.5 eV on Fe)", "starting_structure": "a guess, made by putting other elements into another crystal's structure, with its cell estimated from like compounds, by learned potentials and a fit to DFT's volumes"}, "values": {"anisotropy_constant_MJ_per_m3": -0.12, "anisotropy_energy_meV_per_magnetic_atom": -0.13, "easy_plane_at_right_angles_to": "c", "direction_is_clear_of_the_known_error": false, "orbital_moments_μB": {"spins along c": {"Fe": 0.01}, "spins along a": {"Fe": 0.013}}}, "ground_state": {"method": "r²SCAN+U", "program": "dft", "energy_above_hull_meV_per_atom": 32, "magnetic_order": "antiferromagnetic"}, "notes_on_the_results": {"notes": ["Spin–orbit coupling is added to the collinear state by second variation. In r²SCAN the spin moments within atomic spheres are Fe ±3.60, O ±0.14 μB. This calculation leaves out the U, so its moments and gap differ from the ground state's. Without spin–orbit coupling, and on a rough k-mesh, the gap is about 1.3 eV.", "The spins come out lying in the plane at right angles to c. Along c they cost 0.126 meV per magnetic atom more, so K = −0.119 MJ/m³, to within about 0.001 from the k-points and their smearing. In our tests on insulators semilocal functionals have missed by as much as this K, so which direction is easiest is in some doubt.", "In meV per magnetic atom, the energy along a less that along c is made of −0.101 from spin–orbit coupling in second variation and −0.025 from the dipolar fields between the atoms (without a sample's shape). Half the change in each element's spin–orbit energy is Fr −0.059, Tl +0.110, Fe −0.156, O +0.004. That splits what two elements cause together equally between them, and would add up to the first part if second order were exact.", "Orbital moments are means over a site's atoms, projected on orthogonalised (Löwdin) atomic orbitals, in second variation, and positive where parallel to the atom's spin.", "The dipolar part is summed over the spin density of the run without spin–orbit coupling. It leaves out each atom's field on itself, taking an atom to be all the points that lie nearest to it. With touching spheres as the atoms, it would be −0.019 meV per magnetic atom, in place of −0.025.", "In its projected form, r²SCAN sees the spin density only along the direction that is being tested, so a tilt of the spins away from that direction has no exchange field.", "The finest k-mesh has 256 points, with a smearing of 0.05 eV. The directions are compared by their free energies at that smearing. The PAW data and the cutoff, of 594 eV, are the defaults of the DFT code."]}, "run_times": {"this_property": ["r²SCAN single point (16 atoms, 32 k-points, spin-polarised): 14 s on 4 vCPUs (Intel Xeon).", "NumPy and SciPy, dipolar sum over the spin density: 11 s on 4 vCPUs (Intel Xeon).", "r²SCAN single point with force-theorem magnetic anisotropy, continued from the converged state, 2 runs (16 atoms, 32 k-points, spin-polarised): 49 s and 2.9 min (256-point k-mesh for the non-self-consistent bands) on 4 vCPUs (Intel Xeon).", "Together these used 16 vCPU-minutes."]}}